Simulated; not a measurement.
{"material": "amorphous Hf₂Sc₂O₇ on GaP", "family": "amorphous insulators on silicon, germanium and other cubic channels", "design": {"channel": "GaP", "host": "Hf", "guest": "Sc", "share": 0.5, "nitrogen": 0}, "what": "one periodic stack of amorphous Hf₂Sc₂O₇ and GaP(001), with two interfaces", "formula": "Ga48Hf22Sc22O89P40", "method": "A stack is periodic, with two abrupt interfaces on GaP(001), and has no native oxide, interlayer, hydrogen or fixed charge. Both of the channel's faces end in Ga. The insulator has just enough extra anions to take the electrons of the faces' cut bonds. The insulator was melted and quenched between the faces by the learned potential PET-MAD, with every mass set to 25 u, under restraints that keep the channel whole, its back bonds free of anions, the anions apart and the film unpolarised. Then r²SCAN relaxed it for up to about eight steps at one k-point, with the channel's inner planes held, and lined up the two sides by the potentials at their atoms. The insulator's edges are medians over 6 cells of the glass alone, which PET-MAD quenched and r²SCAN relaxed. They are from PBE0 with 1/ε∞ of exact exchange, in one snapshot of PET-MAD's zero-point and 300 K vibrations. The channel's edges are HSE06's at r²SCAN's lattice, with the valence edge raised as spin–orbit coupling raises r²SCAN's. The code is our DFT code, but for the channel's lattice and spin–orbit shift and the glass's ε∞, which are VASP's.", "check_against_measurements": {"summary": "This method failed its check, against internal photoemission from one group on 12 channels and photoemission from seven groups on silicon. Between channels, a change in the insulator's conduction edge over the channel's valence edge was 0.68 eV off (root mean square), where 0.5 was allowed and predicting no change gives 0.70. A change of insulator was 0.69 eV off for electrons, against 0.64, and 0.87 for holes, against 0.92. Without silica, both were about twice as far off as predicting no change. Against internal photoemission, the conduction edges of insulators other than silica lay 0.5 eV too low on silicon, on average, and 0.5 eV too high on germanium. Barriers for holes were 0.7 eV too high on average, and Al₂O₃'s and HfO₂'s on silicon 0.9 to 2.3 eV too high. Nine of the alloy channels weren't compared, SiGe among them. The channel's gap, which the barrier for electrons subtracts, is unchecked, as are the density, the permittivity and the bonds.", "properties": {}}, "caveats": ["The potential feels no long-range field, and it sets where the ions near the interface end up, and so the interface's dipole. Melting eight pairs again in r²SCAN moved their mean barriers by up to 0.7 eV, and the standard errors leave that out.", "A stack has a gap if r²SCAN gives it over 0.3 eV at its one k-point. The others are averaged in, and the mean is unsound if they are the majority.", "By our own rule, a cell is partly crystallised if its cations' strongest Bragg peak is over half a perfect crystal's. Glassy ones have 0.15 to 0.4 of it, and some lie between.", "The hybrid's gaps of these glasses can miss those of real films by about 2 eV either way. Silica's is 9.9 eV against a measured 8.9 (Afanas'ev and Stesmans, 2000)."], "this_stack": {"electron_barrier_ev": 1.544, "hole_barrier_ev": 2.297, "r2scan_gap_at_one_k_point_ev": 2.411}, "mean_of_all_stacks": {"electron_barrier_ev": 1.483, "hole_barrier_ev": 2.359, "percent_with_a_gap": 100.0}, "partly_crystallised": false, "strongest_bragg_peak_of_the_cations": 0.455, "mean_atom_of_the_channel_faces": {"bonds_to_insulator_anions": 2.062, "bonds_to_insulator_cations": 0.125, "bonds_along_the_face": 0.0, "share_with_under_four_bonds": 0.0}, "largest_force_left_ev_angstrom": 0.116, "quench_ps": 13.8, "structure_from_learned_potential": {"lattice_angstrom": [[10.9, 0.0, 0.0], [0.0, 10.9, 0.0], [0.0, 0.0, 30.682]], "sites_fractional": [["Ga", 0.0284, 0.0303, 0.4456], ["Ga", 0.2621, 0.2645, 0.4386], ["Ga", 0.0256, 0.5017, 0.438], ["Ga", 0.2247, 0.721, 0.4467], ["Ga", 0.5208, 0.0044, 0.447], ["Ga", 0.7383, 0.2263, 0.4502], ["Ga", 0.492, 0.4906, 0.4416], ["Ga", 0.7222, 0.7204, 0.4471], ["P", 0.1347, 0.3764, 0.3926], ["P", 0.382, 0.1185, 0.4024], ["P", 0.1245, 0.8745, 0.4044], ["P", 0.3689, 0.622, 0.3996], ["P", 0.6288, 0.3655, 0.4031], ["P", 0.8751, 0.1244, 0.4014], ["P", 0.627, 0.8684, 0.4017], ["P", 0.8708, 0.618, 0.4026], ["Ga", 0.9971, 0.2486, 0.3548], ["Ga", 0.2505, 0.9973, 0.3572], ["Ga", 0.9954, 0.7507, 0.3579], ["Ga", 0.2551, 0.5048, 0.3518], ["Ga", 0.5018, 0.2475, 0.3565], ["Ga", 0.751, 0.9978, 0.3563], ["Ga", 0.4965, 0.7488, 0.3563], ["Ga", 0.7487, 0.4957, 0.3566], ["P", 0.125, 0.125, 0.3108], ["P", 0.375, 0.375, 0.3108], ["P", 0.125, 0.625, 0.3108], ["P", 0.375, 0.875, 0.3108], ["P", 0.625, 0.125, 0.3108], ["P", 0.875, 0.375, 0.3108], ["P", 0.625, 0.625, 0.3108], ["P", 0.875, 0.875, 0.3108], ["Ga", 0.0, 0.0, 0.2664], ["Ga", 0.25, 0.25, 0.2664], ["Ga", 0.0, 0.5, 0.2664], ["Ga", 0.25, 0.75, 0.2664], ["Ga", 0.5, 0.0, 0.2664], ["Ga", 0.75, 0.25, 0.2664], ["Ga", 0.5, 0.5, 0.2664], ["Ga", 0.75, 0.75, 0.2664], ["P", 0.125, 0.375, 0.222], ["P", 0.375, 0.125, 0.222], ["P", 0.125, 0.875, 0.222], ["P", 0.375, 0.625, 0.222], ["P", 0.625, 0.375, 0.222], ["P", 0.875, 0.125, 0.222], ["P", 0.625, 0.875, 0.222], ["P", 0.875, 0.625, 0.222], ["Ga", 0.0, 0.25, 0.1776], ["Ga", 0.25, 0.0, 0.1776], ["Ga", 0.0, 0.75, 0.1776], ["Ga", 0.25, 0.5, 0.1776], ["Ga", 0.5, 0.25, 0.1776], ["Ga", 0.75, 0.0, 0.1776], ["Ga", 0.5, 0.75, 0.1776], ["Ga", 0.75, 0.5, 0.1776], ["P", 0.125, 0.125, 0.1332], ["P", 0.375, 0.375, 0.1332], ["P", 0.125, 0.625, 0.1332], ["P", 0.375, 0.875, 0.1332], ["P", 0.625, 0.125, 0.1332], ["P", 0.875, 0.375, 0.1332], ["P", 0.625, 0.625, 0.1332], ["P", 0.875, 0.875, 0.1332], ["Ga", 0.0004, 0.0017, 0.0868], ["Ga", 0.2452, 0.2529, 0.0898], ["Ga", 0.0009, 0.5018, 0.088], ["Ga", 0.255, 0.7485, 0.0877], ["Ga", 0.5053, 0.9958, 0.0872], ["Ga", 0.7537, 0.2452, 0.0868], ["Ga", 0.5059, 0.4983, 0.0882], ["Ga", 0.7508, 0.7508, 0.0861], ["P", 0.1307, 0.3849, 0.0417], ["P", 0.3736, 0.1285, 0.0491], ["P", 0.1296, 0.8714, 0.0429], ["P", 0.3961, 0.6345, 0.0421], ["P", 0.6274, 0.3707, 0.0429], ["P", 0.8865, 0.1339, 0.0402], ["P", 0.6375, 0.8817, 0.0368], ["P", 0.8761, 0.6183, 0.0408], ["Ga", 0.0167, 0.2665, 0.992], ["Ga", 0.2447, 0.0202, 0.0042], ["Ga", 0.9879, 0.762, 0.9999], ["Ga", 0.2805, 0.4952, 0.0034], ["Ga", 0.4811, 0.2593, 0.0027], ["Ga", 0.7776, 0.0048, 0.9916], ["Ga", 0.5442, 0.7295, 0.9921], ["Ga", 0.7613, 0.4775, 0.9957], ["O", 0.0376, 0.7365, 0.8575], ["O", 0.9407, 0.3477, 0.73], ["O", 0.911, 0.7369, 0.78], ["O", 0.007, 0.4128, 0.4888], ["Sc", 0.6253, 0.8326, 0.6122], ["O", 0.4938, 0.9435, 0.5024], ["Hf", 0.7044, 0.5754, 0.6579], ["O", 0.5383, 0.4822, 0.6469], ["O", 0.7058, 0.4788, 0.7162], ["O", 0.4999, 0.5663, 0.8851], ["Hf", 0.2989, 0.5935, 0.7307], ["O", 0.7664, 0.7077, 0.6127], ["Sc", 0.374, 0.3384, 0.5357], ["O", 0.7702, 0.7658, 0.5025], ["O", 0.9207, 0.2681, 0.8509], ["O", 0.0421, 0.7196, 0.9436], ["O", 0.6041, 0.4317, 0.5424], ["O", 0.3589, 0.0967, 0.7724], ["Sc", 0.575, 0.147, 0.9053], ["Hf", 0.0874, 0.5659, 0.6538], ["O", 0.7654, 0.71, 0.7042], ["O", 0.7309, 0.5511, 0.8633], ["O", 0.4364, 0.1756, 0.553], ["O", 0.2817, 0.9941, 0.6662], ["O", 0.1302, 0.9175, 0.8904], ["Sc", 0.6826, 0.0938, 0.7388], ["O", 0.2897, 0.9908, 0.9463], ["O", 0.9522, 0.0525, 0.9057], ["Hf", 0.4804, 0.983, 0.8081], ["O", 0.86, 0.1149, 0.7656], ["Sc", 0.8941, 0.5798, 0.7373], ["O", 0.2498, 0.5585, 0.9488], ["Hf", 0.9188, 0.9252, 0.7602], ["O", 0.18, 0.1583, 0.6168], ["O", 0.5108, 0.7834, 0.9355], ["Sc", 0.4264, 0.6531, 0.8213], ["O", 0.4947, 0.9521, 0.5866], ["O", 0.6038, 0.6031, 0.4693], ["O", 0.057, 0.7454, 0.6436], ["O", 0.3212, 0.42, 0.7385], ["O", 0.5258, 0.6967, 0.5698], ["Hf", 0.1085, 0.0726, 0.6701], ["O", 0.7405, 0.0947, 0.9419], ["O", 0.7365, 0.9359, 0.6526], ["O", 0.0175, 0.7597, 0.5436], ["O", 0.495, 0.4857, 0.806], ["O", 0.6868, 0.3428, 0.7892], ["Sc", 0.5909, 0.2867, 0.6507], ["O", 0.9514, 0.9418, 0.6042], ["Hf", 0.5855, 0.0694, 0.5423], ["Hf", 0.0158, 0.2408, 0.511], ["Hf", 0.5516, 0.4251, 0.7477], ["O", 0.3766, 0.3745, 0.4696], ["O", 0.1893, 0.2882, 0.5353], ["Hf", 0.1368, 0.0888, 0.9165], ["O", 0.2806, 0.6007, 0.6644], ["O", 0.6263, 0.1184, 0.4761], ["Sc", 0.0932, 0.3407, 0.8603], ["O", 0.0457, 0.2698, 0.9266], ["Hf", 0.7664, 0.3591, 0.559], ["O", 0.1045, 0.2861, 0.7933], ["O", 0.3088, 0.9506, 0.8351], ["Hf", 0.8085, 0.0761, 0.6216], ["O", 0.9636, 0.0339, 0.5022], ["Hf", 0.5975, 0.7948, 0.726], ["Hf", 0.8688, 0.2955, 0.7891], ["Sc", 0.178, 0.829, 0.8271], ["O", 0.7038, 0.2744, 0.8853], ["O", 0.7334, 0.1884, 0.6738], ["Hf", 0.8905, 0.6247, 0.8404], ["O", 0.9574, 0.2847, 0.5719], ["Sc", 0.1334, 0.3302, 0.597], ["O", 0.9531, 0.1614, 0.6513], ["Hf", 0.9551, 0.8604, 0.9074], ["Sc", 0.0105, 0.575, 0.5324], ["Sc", 0.1363, 0.3528, 0.732], ["Sc", 0.3403, 0.0723, 0.6036], ["Hf", 0.3841, 0.443, 0.9101], ["O", 0.2881, 0.7149, 0.5864], ["O", 0.5026, 0.153, 0.96], ["O", 0.516, 0.9699, 0.7193], ["O", 0.45, 0.1681, 0.6462], ["Sc", 0.6159, 0.4067, 0.8504], ["O", 0.9858, 0.9353, 0.7005], ["O", 0.3362, 0.4411, 0.5873], ["O", 0.0793, 0.9651, 0.7929], ["O", 0.082, 0.5189, 0.589], ["Sc", 0.374, 0.8868, 0.9025], ["O", 0.7332, 0.9666, 0.565], ["Hf", 0.148, 0.6195, 0.8988], ["O", 0.6875, 0.1918, 0.5858], ["O", 0.0078, 0.5137, 0.8753], ["O", 0.5262, 0.2577, 0.7178], ["O", 0.1281, 0.1686, 0.4606], ["O", 0.8084, 0.7688, 0.8825], ["O", 0.1049, 0.5561, 0.724], ["O", 0.5569, 0.7316, 0.6615], ["O", 0.197, 0.1793, 0.8645], ["O", 0.9051, 0.5452, 0.6695], ["O", 0.8547, 0.3544, 0.9666], ["O", 0.7554, 0.4036, 0.6257], ["Sc", 0.1957, 0.1138, 0.8025], ["O", 0.2526, 0.9434, 0.5648], ["Hf", 0.3898, 0.1065, 0.7063], ["O", 0.7352, 0.913, 0.7472], ["Sc", 0.1289, 0.822, 0.5891], ["O", 0.0899, 0.3744, 0.6614], ["O", 0.4733, 0.3084, 0.8828], ["O", 0.3878, 0.3833, 0.9747], ["O", 0.8859, 0.8795, 0.9706], ["O", 0.2397, 0.4622, 0.8711], ["Sc", 0.6519, 0.6707, 0.9066], ["Hf", 0.8568, 0.2233, 0.914], ["Hf", 0.4056, 0.5876, 0.6153], ["O", 0.1049, 0.6211, 0.4704], ["O", 0.8929, 0.4924, 0.7943], ["O", 0.5249, 0.8027, 0.7927], ["O", 0.3183, 0.7654, 0.4914], ["O", 0.8312, 0.5275, 0.5413], ["O", 0.487, 0.6208, 0.7351], ["O", 0.2733, 0.6935, 0.7858], ["Hf", 0.3866, 0.8273, 0.5442], ["O", 0.511, 0.99, 0.874], ["O", 0.817, 0.2645, 0.5018], ["Sc", 0.8917, 0.3329, 0.6686], ["O", 0.664, 0.6041, 0.9674], ["Sc", 0.8852, 0.8889, 0.5361], ["O", 0.1914, 0.1723, 0.7152], ["Sc", 0.8861, 0.8125, 0.6538], ["Sc", 0.665, 0.611, 0.5323], ["O", 0.1228, 0.1242, 0.9826], ["O", 0.6089, 0.0994, 0.7955], ["O", 0.2937, 0.723, 0.8721]]}, "structure_after_r2scan": {"lattice_angstrom": [[10.9, 0.0, 0.0], [0.0, 10.9, 0.0], [0.0, 0.0, 30.682]], "sites_fractional": [["Ga", 0.0235, 0.0318, 0.4466], ["Ga", 0.2558, 0.2643, 0.4394], ["Ga", 0.0191, 0.5033, 0.4391], ["Ga", 0.2196, 0.7203, 0.448], ["Ga", 0.5136, 0.0045, 0.448], ["Ga", 0.7302, 0.226, 0.4508], ["Ga", 0.4863, 0.4898, 0.4426], ["Ga", 0.715, 0.72, 0.4479], ["P", 0.1299, 0.3778, 0.3936], ["P", 0.3774, 0.1193, 0.4028], ["P", 0.1218, 0.8755, 0.4054], ["P", 0.3648, 0.6225, 0.4004], ["P", 0.6241, 0.3659, 0.4034], ["P", 0.8711, 0.1256, 0.4021], ["P", 0.6227, 0.8697, 0.4024], ["P", 0.8661, 0.6195, 0.4031], ["Ga", 0.9955, 0.2479, 0.3551], ["Ga", 0.2485, 0.9965, 0.3574], ["Ga", 0.9944, 0.7503, 0.3582], ["Ga", 0.2533, 0.5033, 0.3522], ["Ga", 0.4994, 0.2464, 0.3565], ["Ga", 0.7495, 0.997, 0.3566], ["Ga", 0.495, 0.748, 0.3565], ["Ga", 0.7469, 0.495, 0.3567], ["P", 0.125, 0.125, 0.3108], ["P", 0.375, 0.375, 0.3108], ["P", 0.125, 0.625, 0.3108], ["P", 0.375, 0.875, 0.3108], ["P", 0.625, 0.125, 0.3108], ["P", 0.875, 0.375, 0.3108], ["P", 0.625, 0.625, 0.3108], ["P", 0.875, 0.875, 0.3108], ["Ga", 0.0, 0.0, 0.2664], ["Ga", 0.25, 0.25, 0.2664], ["Ga", 0.0, 0.5, 0.2664], ["Ga", 0.25, 0.75, 0.2664], ["Ga", 0.5, 0.0, 0.2664], ["Ga", 0.75, 0.25, 0.2664], ["Ga", 0.5, 0.5, 0.2664], ["Ga", 0.75, 0.75, 0.2664], ["P", 0.125, 0.375, 0.222], ["P", 0.375, 0.125, 0.222], ["P", 0.125, 0.875, 0.222], ["P", 0.375, 0.625, 0.222], ["P", 0.625, 0.375, 0.222], ["P", 0.875, 0.125, 0.222], ["P", 0.625, 0.875, 0.222], ["P", 0.875, 0.625, 0.222], ["Ga", 0.0, 0.25, 0.1776], ["Ga", 0.25, 0.0, 0.1776], ["Ga", 0.0, 0.75, 0.1776], ["Ga", 0.25, 0.5, 0.1776], ["Ga", 0.5, 0.25, 0.1776], ["Ga", 0.75, 0.0, 0.1776], ["Ga", 0.5, 0.75, 0.1776], ["Ga", 0.75, 0.5, 0.1776], ["P", 0.125, 0.125, 0.1332], ["P", 0.375, 0.375, 0.1332], ["P", 0.125, 0.625, 0.1332], ["P", 0.375, 0.875, 0.1332], ["P", 0.625, 0.125, 0.1332], ["P", 0.875, 0.375, 0.1332], ["P", 0.625, 0.625, 0.1332], ["P", 0.875, 0.875, 0.1332], ["Ga", 0.9994, 0.0025, 0.0868], ["Ga", 0.2441, 0.2537, 0.09], ["Ga", 0.9997, 0.5025, 0.0883], ["Ga", 0.2535, 0.7498, 0.0878], ["Ga", 0.5043, 0.9963, 0.0875], ["Ga", 0.7522, 0.2466, 0.087], ["Ga", 0.5039, 0.4995, 0.0884], ["Ga", 0.7493, 0.7516, 0.0862], ["P", 0.128, 0.3846, 0.0424], ["P", 0.3718, 0.1282, 0.0497], ["P", 0.1276, 0.8727, 0.0431], ["P", 0.3926, 0.6348, 0.0425], ["P", 0.6238, 0.371, 0.0434], ["P", 0.8837, 0.1344, 0.0404], ["P", 0.6339, 0.8816, 0.0374], ["P", 0.8736, 0.6188, 0.0416], ["Ga", 0.0127, 0.2672, 0.9926], ["Ga", 0.2415, 0.0227, 0.0043], ["Ga", 0.9841, 0.7631, 0.0009], ["Ga", 0.2763, 0.4958, 0.0039], ["Ga", 0.4767, 0.2603, 0.0031], ["Ga", 0.7723, 0.0047, 0.9923], ["Ga", 0.539, 0.7292, 0.9927], ["Ga", 0.7563, 0.4803, 0.9969], ["O", 0.0285, 0.7375, 0.8588], ["O", 0.9248, 0.3535, 0.7306], ["O", 0.8965, 0.7398, 0.7817], ["O", 0.995, 0.4146, 0.4898], ["Sc", 0.6112, 0.8377, 0.6135], ["O", 0.4809, 0.9469, 0.5036], ["Hf", 0.6924, 0.5793, 0.659], ["O", 0.5255, 0.4864, 0.6486], ["O", 0.6954, 0.4847, 0.7176], ["O", 0.4919, 0.564, 0.8867], ["Hf", 0.2836, 0.5938, 0.7312], ["O", 0.7522, 0.7128, 0.6141], ["Sc", 0.3569, 0.3418, 0.5365], ["O", 0.759, 0.7681, 0.5037], ["O", 0.9081, 0.27, 0.8533], ["O", 0.0363, 0.7205, 0.9448], ["O", 0.5932, 0.4374, 0.544], ["O", 0.3455, 0.1042, 0.7735], ["Sc", 0.5651, 0.1469, 0.9057], ["Hf", 0.073, 0.5687, 0.6542], ["O", 0.7535, 0.7147, 0.7055], ["O", 0.7214, 0.552, 0.8642], ["O", 0.4234, 0.1807, 0.5546], ["O", 0.2684, 0.9968, 0.6677], ["O", 0.1238, 0.9166, 0.8922], ["Sc", 0.6678, 0.1019, 0.7412], ["O", 0.2838, 0.9929, 0.9465], ["O", 0.9451, 0.0529, 0.9081], ["Hf", 0.4659, 0.9866, 0.8084], ["O", 0.847, 0.1177, 0.767], ["Sc", 0.8835, 0.5811, 0.7385], ["O", 0.2418, 0.5586, 0.9496], ["Hf", 0.9035, 0.9283, 0.7615], ["O", 0.1662, 0.1608, 0.6187], ["O", 0.5018, 0.7836, 0.9366], ["Sc", 0.415, 0.6539, 0.8199], ["O", 0.4818, 0.9575, 0.5879], ["O", 0.5969, 0.6033, 0.4701], ["O", 0.0433, 0.7483, 0.6446], ["O", 0.3003, 0.4211, 0.7403], ["O", 0.5132, 0.7014, 0.5716], ["Hf", 0.0948, 0.0731, 0.6713], ["O", 0.7317, 0.0939, 0.9431], ["O", 0.723, 0.9414, 0.6539], ["O", 0.0037, 0.7627, 0.545], ["O", 0.4855, 0.4853, 0.8071], ["O", 0.6791, 0.3442, 0.7901], ["Sc", 0.5763, 0.2909, 0.6503], ["O", 0.9384, 0.9458, 0.6056], ["Hf", 0.5721, 0.0741, 0.5432], ["Hf", 0.0031, 0.242, 0.5113], ["Hf", 0.5459, 0.4253, 0.7495], ["O", 0.369, 0.3752, 0.4706], ["O", 0.1756, 0.2909, 0.5371], ["Hf", 0.1293, 0.0895, 0.9171], ["O", 0.2665, 0.6005, 0.6652], ["O", 0.6171, 0.1197, 0.4773], ["Sc", 0.081, 0.3423, 0.8618], ["O", 0.038, 0.2713, 0.9278], ["Hf", 0.7537, 0.3632, 0.5596], ["O", 0.0808, 0.2871, 0.7939], ["O", 0.2939, 0.9538, 0.8343], ["Hf", 0.7953, 0.0807, 0.6225], ["O", 0.9532, 0.0353, 0.5028], ["Hf", 0.5847, 0.799, 0.7274], ["Hf", 0.8639, 0.2967, 0.7907], ["Sc", 0.1663, 0.8293, 0.8271], ["O", 0.6929, 0.2777, 0.8885], ["O", 0.7201, 0.195, 0.6745], ["Hf", 0.8807, 0.6263, 0.8418], ["O", 0.9434, 0.2835, 0.5728], ["Sc", 0.1145, 0.3304, 0.5981], ["O", 0.9399, 0.1633, 0.6533], ["Hf", 0.9479, 0.8608, 0.9087], ["Sc", 0.9983, 0.5788, 0.5329], ["Sc", 0.1195, 0.3554, 0.7323], ["Sc", 0.3268, 0.0773, 0.6041], ["Hf", 0.3748, 0.4429, 0.9107], ["O", 0.2747, 0.7202, 0.5885], ["O", 0.4954, 0.1515, 0.9611], ["O", 0.5001, 0.9742, 0.7222], ["O", 0.4343, 0.1738, 0.6477], ["Sc", 0.606, 0.4075, 0.852], ["O", 0.9715, 0.9367, 0.7021], ["O", 0.3259, 0.446, 0.5881], ["O", 0.0639, 0.966, 0.7943], ["O", 0.0678, 0.5201, 0.5899], ["Sc", 0.3638, 0.8854, 0.9027], ["O", 0.7204, 0.9719, 0.5663], ["Hf", 0.1397, 0.62, 0.8995], ["O", 0.6715, 0.197, 0.5873], ["O", 0.997, 0.5154, 0.8772], ["O", 0.5155, 0.2596, 0.7195], ["O", 0.1216, 0.1705, 0.4626], ["O", 0.7999, 0.7693, 0.8845], ["O", 0.0888, 0.5597, 0.7247], ["O", 0.5434, 0.7375, 0.6636], ["O", 0.1834, 0.1805, 0.8644], ["O", 0.8913, 0.5484, 0.6701], ["O", 0.8477, 0.3551, 0.9685], ["O", 0.7421, 0.4083, 0.6264], ["Sc", 0.1808, 0.1145, 0.8026], ["O", 0.24, 0.947, 0.5657], ["Hf", 0.3753, 0.1103, 0.7075], ["O", 0.7196, 0.9189, 0.7485], ["Sc", 0.115, 0.8265, 0.59], ["O", 0.0755, 0.3769, 0.6625], ["O", 0.4629, 0.3075, 0.8839], ["O", 0.3847, 0.3854, 0.9755], ["O", 0.8814, 0.8799, 0.9724], ["O", 0.229, 0.4622, 0.8722], ["Sc", 0.6426, 0.6719, 0.9074], ["Hf", 0.8467, 0.2244, 0.9161], ["Hf", 0.392, 0.5917, 0.6161], ["O", 0.0981, 0.6223, 0.4717], ["O", 0.8843, 0.4942, 0.7958], ["O", 0.5127, 0.8053, 0.7946], ["O", 0.3119, 0.7597, 0.4936], ["O", 0.8199, 0.531, 0.5432], ["O", 0.4719, 0.6233, 0.7383], ["O", 0.2585, 0.6944, 0.7864], ["Hf", 0.3745, 0.8306, 0.5456], ["O", 0.4971, 0.9905, 0.8742], ["O", 0.8051, 0.267, 0.5029], ["Sc", 0.8756, 0.3354, 0.6697], ["O", 0.6586, 0.6067, 0.9686], ["Sc", 0.8719, 0.8923, 0.5367], ["O", 0.175, 0.1735, 0.7167], ["Sc", 0.8726, 0.8166, 0.6549], ["Sc", 0.6539, 0.6153, 0.5335], ["O", 0.1209, 0.1281, 0.9835], ["O", 0.5957, 0.1034, 0.7982], ["O", 0.2853, 0.7238, 0.872]]}, "definitions": "The barrier for holes is the channel's valence edge less the insulator's, and that for electrons is the insulator's conduction edge less the channel's. By our own rule, the glass's valence edge passes over one filled level for every 20 anions, which in oxides usually puts it 0.2 to 0.7 eV under the highest, and with nitrogen can put it further. Its conduction edge passes over up to as many empty levels that are spread over fewer than ten atoms.", "run_times": ["r²SCAN and HSE06 on the channel's crystal in our DFT code (8 atoms): 15 s on 16 vCPUs (AMD EPYC).", "melt, quench and vibrations of the glass with PET-MAD, 6 runs (99 atoms): 1,914 to 2,050 s each on 4 vCPUs (AMD EPYC).", "r²SCAN relaxation of the glass in our DFT code, 6 runs (99 atoms): 105 to 473 s each on 16 vCPUs (AMD EPYC, Intel Xeon).", "levels of the glass in our DFT code, once with HSE06 and twice with dielectric-dependent PBE0, 6 runs (99 atoms): 345 to 867 s each on 16 vCPUs (AMD EPYC, Intel Xeon).", "melt and quench of the insulator on the channel with PET-MAD, 10 runs (221 atoms): 519 to 1,224 s each on 16 vCPUs (AMD EPYC, Intel Xeon).", "r²SCAN relaxation of the stack in our DFT code, 10 runs (221 atoms): 170 to 660 s each on 16 vCPUs (AMD EPYC, Intel Xeon)."]}